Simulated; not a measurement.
{"formula": "LaCuSn", "space_group": "P6_3/mmc", "property": "vacancy", "of": {"defect": "Sn vacancy", "ends_as": "Cu on Sn's site beside a vacancy of Cu", "charge": 0}, "method": {"name": "r²SCAN supercell, relaxed in a fixed cell", "program": "dft", "known_error": "In 25 pure metals the vacancy's energy was 0.3 eV from the measured one on average and up to 1.1 eV off; no alloy or metallic compound was checked, and of magnetic compounds only two oxides, whose O vacancies were 0.3 and 0.9 eV too high."}, "notes": ["It is in a supercell of 48 atoms that repeats every 11.5 Å.", "In the compound the chemical potential of Sn is at most its element's, and wherever it is lower, the vacancy costs less by as much.", "The values leave out spin–orbit coupling."], "caution": "The crystal's structure or ground state is in some doubt; see the notes after the results.", "values": {"formation_energy_with_its_atom_put_in_its_element_eV": 2.67, "the_same_with_no_atom_moved_eV": 3.43, "element_as": "grey Sn (space group Fd-3m)", "change_of_net_moment_muB": 0.0}, "structure": {"cell": {"a": 4.559, "c": 8.394}, "sites": [["La", "2a", 0, 0, 0], ["Cu", "2c", "1/3", "2/3", 0.25], ["Sn", "2d", "1/3", "2/3", 0.75]], "relaxed_in": "r²SCAN", "starting_structure": "a calculated one from the Materials Project"}, "ground_state": {"method": "r²SCAN", "program": "dft", "energy_above_hull_meV_per_atom": 0, "magnetic_order": "none"}, "notes_on_the_results": {"notes": ["Relaxing moves the nearest atoms: 3 Cu by 0.07 to 2.36 Å inwards. That counts only the distance from the site, and the whole move is up to 2.91 Å. One Cu atom moves into the empty site and leaves its own, so the defect is an antisite beside a vacancy of Cu. The distances that shorten by 0.4 Å or more, to under 3.6 Å, are 2 Cu–La from 5.67 to 3.08 Å and 2 Cu–Cu from 4.56 to 2.43 Å.", "A learned potential (PET-OMat) gave DFT its first guess. It finds the crystal itself ready to distort, which may be its own error, so it didn't look for other minima, and one may be lower. The potential also relaxed nearby atoms of other elements into the empty site. Only its lowest result was a further starting structure for DFT, with one Cu moved in from 2.6 Å away. That led to the lowest form. A form with the site still empty could persist behind a barrier, which wasn't calculated. Such a search can miss a still lower form. Also relaxed: the same site from its first guess, 0.72 eV higher (its largest move is Sn's 0.04 Å).", "The remaining notes are on the crystal's structure and ground state.", "Learned potentials relaxed some other structures of this formula and put them higher, and DFT didn't calculate them, so one may still be lower."]}, "run_times": {"this_property": ["The learned potential PET-OMat, relaxations of a supercell with a vacancy (47 atoms, 1 defect position): 17 s on 16 vCPUs (Intel Xeon).", "r²SCAN relaxation in a fixed cell (47 atoms, 16 k-points, 4 steps): 41 s on 16 vCPUs (AMD EPYC).", "r²SCAN single point, 4 runs (47 atoms): from 58 s (16 k-points) to 79 s (16 k-points, spin-polarised) on 16 vCPUs, summing to 4.8 min.", "r²SCAN single point, 2 runs (6 atoms): 8 s (128 k-points) and 26 s (1,000 k-points) on 4 vCPUs (AMD EPYC).", "r²SCAN relaxation in a fixed cell, 2 runs (16 k-points, 4 steps): 3.9 min (47 atoms) and 8.0 min (48 atoms) on 4 vCPUs (Intel Xeon).", "r²SCAN single point, 3 runs (47 atoms): from 80 s (16 k-points, spin-polarised) to 12 min (5×5×5 k-mesh) on 16 vCPUs (Intel Xeon), summing to 18 min.", "Together these used 7.1 vCPU-hours.", "Its runs, timed or not, include those on the perfect crystal, but not any shared ones behind its element's energy.", "Besides those, the learned potential PET-OMat, relaxations with an atom of another element moved into the empty site: 4 min on 16 vCPUs (AMD EPYC), for 64 vacancies at once."]}}